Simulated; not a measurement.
{"reaction": "WCl3(NH2)3 → WCl3(NH2)2 + NH2", "what": "Loss of NH2 from triamidotrichlorotungsten as a radical, in the gas", "ligands": {"NH2": "amido"}, "about": "Each species is calculated as one uncharged molecule in vacuum, in its lowest form found, whatever its form in a real solid, liquid or vapour. Molecules are chosen to fill series, and some have never been made.", "series": ["Loss of X from WCl3X3 as a radical, in the gas", "Loss of NH2 from W(NH2)ₙCl₆₋ₙ as a radical, in the gas"], "method": {"program": "The DFT code, in Gaussian basis sets, with all electrons and scalar relativity (X2C).", "structures": "Shapes, conformers and spins were searched with the learned potential OrbMol-v2. The lowest few of each spin were then relaxed in PBE0-D3(BJ), which also gave the harmonic vibrations. That used x2c-TZVPPall on C and H, and the energies' basis on other atoms.", "energies": "Single points on those structures, each with a search for lower electronic states, in x2c-TZVPPall (quadruple zeta from K on) with added diffuse functions, and with no counterpoise correction. Open shells are unrestricted, and so is a singlet where that lowers it. Each species has the spin that is lowest in ωB97M-V, which is the main method. ωB97M(2) is a double hybrid. Its second-order term can fail badly for a partly filled d shell, above all in the first row.", "CCSD(T)": "On restricted Hartree–Fock orbitals, in x2c-TZVPPall, plus MP2's change on going to x2c-QZVPPall with added diffuse functions. Hf to Hg instead have cc-pwCVTZ-PP and cc-pwCVQZ-PP, with core potentials. The valence is correlated, with any shells just under it, and the rest is frozen. It isn't extrapolated to a complete basis.", "thermal_terms": "An ideal gas at 1 bar, of rigid rotors with PBE0-D3(BJ)'s unscaled harmonic vibrations. The entropy of modes under about 100 cm⁻¹ is damped by Grimme's formula. Only one conformer counts, so entropies and free energies of floppy molecules are rough. All the methods share these terms, and the spin–orbit shift.", "charges_and_bond_orders": "Intrinsic charges and spin populations come from the DFT code's own form of intrinsic atomic orbitals, and bond orders are Wiberg–Mayer indices in similar orbitals.", "spin_orbit_coupling": "Its shift is that of self-consistent two-component PBE0, in a triple-zeta basis with spin–orbit core potentials on heavy atoms. A light degenerate radical has its first-order lowering instead, and a free F, Cl or Br atom has its hydride's shift plus that lowering (an atom's from the DFT code's built-in PBE atom)."}, "check_against_measurements": "This reaction counts as unchecked, as the check had too few cases like it. On 30 measured transition metals' bond enthalpies (nearly all to F, Cl or methyl, and none of them to Zr or Hf), ωB97M-V is off by a mean of 18 kJ/mol (4.8%), and passes the marks that were set beforehand.", "check_of_the_search": "Of 139 random reactions that were searched again, with 2.5 times the effort and other random starts, 0 of 263 species and 2 of 32 saddles came out over 4 kJ/mol lower. The largest fall in a barrier was 41 kJ/mol (13%). The reaction enthalpies moved by a mean of 0.1 kJ/mol (0.04%). That leaves out 1 whose repeat hadn't ended.", "products_less_reactants": {"enthalpy_at_298_K_kJ_per_mol": {"ωB97M-V": 195.6, "PBE0-D3(BJ)": 207.3, "r²SCAN-D4": 217.8, "ωB97M(2)": 223.2, "CCSD(T)": 220.2}, "agreement": "The 5 values agree on its sign. They span 28 kJ/mol, or 14% of ωB97M-V's.", "its_parts_kJ_per_mol": {"ωB97M-V electronic energy": 215.0, "spin–orbit shift": -3.5, "PBE0-D3(BJ) zero-point energy": -21.9, "heating to 298 K": 6.1}, "PBE0-D3(BJ)_entropy_at_298_K_J_per_mol_K": 175, "ωB97M-V_Gibbs_energy_at_1_bar_kJ_per_mol": {"298 K": 143, "500 K": 108, "700 K": 73}, "D3(BJ)_dispersion's_part_of_PBE0's_value_kJ_per_mol": 11.2}, "the_broken_bond_in_PBE0-D3(BJ)": {"ligand": "NH2", "distances_Å": {"W–N": 1.935}, "bond_order": 1.14, "relaxed_force_constant_N_per_m": 400, "ligand's_intrinsic_charge_e": -0.13, "ligand's_Bader_charge_e": -0.34, "electronic_energy_to_part_the_unrelaxed_fragments_kJ_per_mol": 364, "their_relaxation_afterwards_kJ_per_mol": {"the rest": -131, "the ligand": -6}}, "ceilings_on_the_rate": {"method": "A rough ceiling, as no path was searched: the equilibrium constant, times the rate at which the two products would rejoin if every collision of hard spheres 5 Å across did so, and at most kT/h. A barrier to rejoining, a change of spin or the need to line up makes the real rate lower, perhaps by powers of ten. It's the forward rate alone, in the high-pressure limit, so a small molecule at a reactor's pressure can be far slower, and a surface far faster. The rates aren't checked against measurements, and an error of 10 kJ/mol changes one 8-fold at 300 °C. The methods share their entropies, whose error can be tenfold too, and isn't in the spread.", "200 °C": {"log10_of_the_rate_per_s": {"ωB97M-V": -2.5, "PBE0-D3(BJ)": -3.7, "r²SCAN-D4": -4.9, "ωB97M(2)": -5.5, "CCSD(T)": -5.2}, "spread_across_methods_in_powers_of_ten": 3.0, "in_ωB97M-V": {"set_by": "the products' parting", "ΔH_kJ_per_mol": 195, "log10_of_the_prefactor_of_exp(−ΔH/RT)_per_s": 19.1}}, "300 °C": {"log10_of_the_rate_per_s": {"ωB97M-V": 1.3, "PBE0-D3(BJ)": 0.2, "r²SCAN-D4": -0.8, "ωB97M(2)": -1.3, "CCSD(T)": -1.0}, "spread_across_methods_in_powers_of_ten": 2.5, "in_ωB97M-V": {"set_by": "the products' parting", "ΔH_kJ_per_mol": 195, "log10_of_the_prefactor_of_exp(−ΔH/RT)_per_s": 19.0}}, "400 °C": {"log10_of_the_rate_per_s": {"ωB97M-V": 3.9, "PBE0-D3(BJ)": 2.9, "r²SCAN-D4": 2.1, "ωB97M(2)": 1.7, "CCSD(T)": 1.9}, "spread_across_methods_in_powers_of_ten": 2.1, "in_ωB97M-V": {"set_by": "the products' parting", "ΔH_kJ_per_mol": 194, "log10_of_the_prefactor_of_exp(−ΔH/RT)_per_s": 18.9}}}, "species": [{"species": "WCl3(NH2)3", "name": "triamidotrichlorotungsten", "formula": "H6Cl3N3W", "spin": "singlet", "starts_relaxed": {"by the learned potential": 32, "by DFT, until clearly higher": 2}, "in_PBE0-D3(BJ)": {"bonds_to_the_centre": [{"ligand": "Cl", "count": 3, "distances_Å": {"W–Cl": 2.35}, "bond_order": 0.74, "relaxed_force_constant_N_per_m": 177, "ligand's_intrinsic_charge_e": -0.39}, {"ligand": "NH2", "count": 3, "distances_Å": {"W–N": 1.935}, "bond_order": 1.14, "relaxed_force_constant_N_per_m": 400, "ligand's_intrinsic_charge_e": -0.13}], "angles_degrees": {"Cl–W–Cl": [89], "Cl–W–N": [81, 102, 165], "N–W–N": [89, 90]}, "centre's_charge_e": {"intrinsic": 1.57, "Bader": 2.75}, "dipole_moment_D": 7.38, "highest_filled_level_eV": -8.02, "orbital_gap_eV": 4.73, "zero_point_energy_kJ_per_mol": 222.3, "entropy_at_298_K_J_per_mol_K": 424, "strongest_harmonic_infrared_bands_[cm⁻¹,km/mol]": [[332, 84], [687, 297], [719, 88], [1539, 227], [3567, 203]], "atoms_Å": "W 0.000 0.000 0.000; Cl -1.440 1.650 -0.854; Cl 0.624 -0.543 -2.200; Cl 1.730 1.589 0.060; N 1.284 -1.000 1.046; H 1.161 -1.965 1.315; H 2.128 -0.593 1.420; N -1.052 -1.609 -0.217; H -0.947 -2.235 -1.002; H -1.727 -1.935 0.458; N -0.978 0.405 1.620; H -1.806 0.983 1.633; H -0.746 0.030 2.527"}}, {"species": "WCl3(NH2)2", "name": "diamidotrichlorotungsten", "formula": "H4Cl3N2W", "spin": "doublet", "⟨S²⟩_in_ωB97M-V": 0.755, "starts_relaxed": {"by the learned potential": 32, "by DFT, until clearly higher": 3}, "in_PBE0-D3(BJ)": {"bonds_to_the_centre": [{"ligand": "Cl", "count": 2, "distances_Å": {"W–Cl": 2.31}, "bond_order": 0.84, "relaxed_force_constant_N_per_m": 210, "ligand's_intrinsic_charge_e": -0.36}, {"ligand": "Cl", "count": 1, "distances_Å": {"W–Cl": 2.249}, "bond_order": 0.95, "relaxed_force_constant_N_per_m": 272, "ligand's_intrinsic_charge_e": -0.29}, {"ligand": "NH2", "count": 2, "distances_Å": {"W–N": 1.918}, "bond_order": 1.09, "relaxed_force_constant_N_per_m": 419, "ligand's_intrinsic_charge_e": -0.2}], "angles_degrees": {"Cl–W–Cl": [97, 165], "Cl–W–N": [86, 120], "N–W–N": [120]}, "centre's_charge_e": {"intrinsic": 1.43, "Bader": 2.43}, "centre's_intrinsic_spin_population": 0.93, "dipole_moment_D": 1.91, "highest_filled_level_eV": -6.48, "orbital_gap_eV": 2.77, "zero_point_energy_kJ_per_mol": 150.0, "entropy_at_298_K_J_per_mol_K": 404, "strongest_harmonic_infrared_bands_[cm⁻¹,km/mol]": [[357, 128], [533, 155], [602, 168], [1547, 123], [3556, 78]], "atoms_Å": "W 0.000 0.000 0.000; Cl 1.184 1.019 -1.703; Cl 1.554 -1.523 0.568; Cl -1.601 -0.610 1.550; N -1.309 -0.428 -1.335; H -1.211 -0.161 -2.304; H -2.235 -0.760 -1.108; N -0.007 1.717 0.854; H 0.424 2.534 0.446; H -0.600 1.935 1.642"}}, {"species": "NH2", "name": "aminyl radical", "formula": "H2N", "smiles": "[NH2]", "spin": "doublet", "⟨S²⟩_in_ωB97M-V": 0.753}], "run_times": ["search over shapes, conformers and spins, with the learned potential OrbMol-v2, 3 runs (3 to 13 atoms): 13 to 100 s each on 4 vCPUs (AMD EPYC).", "PBE0-D3(BJ) relaxations and vibrations, in the DFT code, 2 runs (10 to 13 atoms): 392 to 1,327 s each on 8 vCPUs (AMD EPYC).", "single points in four functionals, with PBE0's charges and bond orders, in the DFT code, 2 runs (10 to 13 atoms): 130 to 216 s each on 8 vCPUs (AMD EPYC).", "PBE0-D3(BJ) relaxations and vibrations, in the DFT code (3 atoms): 11 s on 4 vCPUs (AMD EPYC).", "single points in four functionals, with PBE0's charges and bond orders, in the DFT code (3 atoms): 13 s on 4 vCPUs (AMD EPYC).", "PBE0 single points without and with spin–orbit coupling, in the DFT code (13 atoms): 16 s on 8 vCPUs (AMD EPYC).", "CCSD(T) in a triple-zeta basis, and MP2 in a quadruple-zeta one, in the DFT code, 2 runs (10 to 13 atoms): 370 to 1,168 s each on 16 vCPUs (AMD EPYC).", "PBE0 single points without and with spin–orbit coupling, in the DFT code, 2 runs (3 to 10 atoms): 6 to 108 s each on 4 vCPUs (AMD EPYC).", "CCSD(T) in a triple-zeta basis, and MP2 in a quadruple-zeta one, in the DFT code (3 atoms): 6 s on 4 vCPUs (AMD EPYC).", "PBE0-D3(BJ) single points of the two unrelaxed fragments, in the DFT code (10 atoms): 38 s on 4 vCPUs (AMD EPYC)."]}